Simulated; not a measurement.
{"formula": "CePd2Si2", "space_group": "I4/mmm", "property": "a calculation that gave no result", "of": {"calculation": "magnetocrystalline anisotropy", "settings": {"functional": "r2SCAN", "self-consistent": false}}, "method": {"name": "magnetocrystalline anisotropy, for the crystal as relaxed in r²SCAN", "program": "dft"}, "notes": ["The remaining notes are on the crystal's structure and ground state.", "r²SCAN leaves the 4f electron of trivalent Ce at the Fermi level, which can make an insulator a metal. A partly filled 4f shell has several states in r²SCAN, and a calculation can end in one that is up to 0.1 eV per atom above the lowest.", "r²SCAN can give a metal moments that are too large, or that the real one lacks, and can choose the wrong order."], "caution": "The crystal's structure or ground state is in some doubt; see the notes after the results.", "structure": {"cell": {"a": 4.232, "c": 9.909}, "sites": [["Ce", "2a", 0, 0, 0], ["Pd", "4d", 0, 0.5, 0.25], ["Si", "4e", 0, 0, 0.3809]], "relaxed_in": "r²SCAN", "starting_structure": "a calculated one from the Materials Project"}, "ground_state": {"method": "r²SCAN", "program": "dft", "energy_above_hull_meV_per_atom": 0, "magnetic_order": "antiferromagnetic"}, "notes_on_the_results": {"notes": ["The anisotropy is not settled, since the spins' response to spin–orbit coupling could not be solved.", "The remaining notes are on the crystal's structure and ground state.", "Learned potentials relaxed some other structures of this formula and put them higher, and DFT didn't calculate them, so one may still be lower."]}, "run_times": {"this_calculation": ["r²SCAN single point with force-theorem magnetic anisotropy, stopped by an error (10 atoms, 256 k-points, spin-polarised): 52 s on 16 vCPUs (AMD EPYC)."]}}